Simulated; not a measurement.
{"formula": "RaLa2CoS5", "space_group": "I4/mcm", "property": "electric field gradients and quadrupole couplings", "method": {"name": "r²SCAN", "program": "dft", "known_error": "In our tests on 74 crystals, none a known magnet or with a U, 83 quadrupole couplings lay typically 10% from the measured ones, but small ones can be far off, and in four salts with nearly degenerate d orbitals Fe's Mössbauer splittings were mostly 1.6 to 3 times too large."}, "notes": ["The gradients are for atoms at rest. Vzz is the tensor's principal value of largest size. A coupling is the size of eQVzz/h, for the isotope's tabulated quadrupole moment Q (Stone, IAEA, INDC(NDS)-0833, 2021). A site's number counts its element's sites in the structure's order.", "We haven't compared a gradient at Ra with measurement, so the known error doesn't cover it.", "The gradients are those of the magnetic state, whose order, uneven filling of the orbitals or slight distortion can give a site a gradient or an asymmetry that the structure's symmetry forbids. Where it makes a site's atoms differ, the largest is given. An NQR line leaves out the hyperfine field of that order, which would split it.", "The values leave out spin–orbit coupling.", "The remaining notes are on the crystal's structure and ground state.", "Nearly all the compounds of Ra from which the hull is built are copies of like elements' compounds, so a missing competing phase is likelier than usual.", "r²SCAN can choose the wrong magnetic order, or give one to a crystal that really has none."], "caution": "The crystal's structure or ground state is in some doubt; see the notes after the results.", "structure": {"cell": {"a": 8.029, "c": 13.708}, "sites": [["Ra", "4a", 0, 0, 0.25], ["La", "8h", 0.165, 0.665, 0], ["Co", "4b", 0, 0.5, 0.25], ["S", "4c", 0, 0, 0], ["S", "16l", 0.1449, 0.6449, 0.3639]], "relaxed_in": "r²SCAN", "starting_structure": "a guess, made by putting other elements into another crystal's structure, with its cell estimated from like compounds, by learned potentials and a fit to DFT's volumes"}, "values": {"sites": {"Ra": {"Vzz_1e21_V_per_m2": -8.79, "asymmetry": 0.0}, "La": {"Vzz_1e21_V_per_m2": -4.27, "asymmetry": 0.62, "isotope": "139La", "quadrupole_coupling_size_MHz": 21.3, "highest_NQR_line_MHz": 4.37}, "Co": {"Vzz_1e21_V_per_m2": -4.66, "asymmetry": 0.0, "Vzz_axis": "along c", "isotope": "59Co", "quadrupole_coupling_size_MHz": 47.3, "highest_NQR_line_MHz": 10.1}, "S1": {"Vzz_1e21_V_per_m2": -2.46, "asymmetry": 0.0, "isotope": "33S", "quadrupole_coupling_size_MHz": 4.13, "highest_NQR_line_MHz": 2.07}, "S2": {"Vzz_1e21_V_per_m2": 2.41, "asymmetry": 0.2, "isotope": "33S", "quadrupole_coupling_size_MHz": 4.05, "highest_NQR_line_MHz": 2.04}}}, "ground_state": {"method": "r²SCAN", "program": "dft", "energy_above_hull_meV_per_atom": 0, "magnetic_order": "antiferromagnetic"}, "notes_on_the_results": {"notes": ["By Löwdin's projections, Co's d orbitals hold 7.49 electrons, and dxy + dx²−y² − (dxz + dyz)/2 − dz² is −0.07, with z along the axis of Vzz. These counts move charge from anions to cations, so they compare only between sites with like neighbours, and to about 0.03 electron. A positive imbalance makes Vzz more positive, but uneven p orbitals, which aren't counted, often outweigh it.", "The remaining notes are on the crystal's structure and ground state.", "Without a U, the gap in r²SCAN of a compound with moments on an open d shell can be several times too narrow."]}, "run_times": {"this_property": ["r²SCAN single point with electric field gradients (18 atoms, 5×5×5 k-mesh, spin-polarised): 54 s on 16 vCPUs (Intel Xeon).", "r²SCAN single point (18 atoms, 5×5×5 k-mesh, spin-polarised): 91 s on 16 vCPUs (Intel Xeon).", "Together these used 39 vCPU-minutes."]}}